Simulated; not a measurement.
{"formula": "Sr2In2O5", "space_group": "Ima2", "property": "Seebeck coefficient against doping and temperature", "of": {"carriers": "holes"}, "method": {"name": "Boltzmann equation at a constant relaxation time, on r²SCAN's bands with spin–orbit coupling", "program": "The DFT code and BoltzTraP2 26.3.1"}, "notes": ["BoltzTraP2 interpolated the bands from 157 k-points that symmetry leaves distinct, and misses further points near the edges by about 1 meV.", "Each mass is that of one parabolic band with as many holes and the same conductivity or Seebeck coefficient.", "While one sign of carrier conducts, the coefficient depends on how the relaxation time changes with energy, and not on its length. The second set of values has scattering in proportion to the density of states, which in doped crystals missed measurements by more, nearly always falling short, and sometimes had the wrong sign.", "The highest power factor is sought among the dopings of 10¹⁷ to 10²¹ per cm³ that give the coefficient the carriers' own sign, and leave the Fermi level within 0.5 eV of the gap.", "Doping only moves the Fermi level in the static crystal's bands, which is crude at 10²¹ per cm³. Phonon drag and polarons are left out, and whether the crystal can be so doped or so heated isn't calculated.", "The remaining notes are on the crystal's structure and ground state.", "The gap of an oxide of Zn, Cd, In or tetravalent Sn in r²SCAN is often half the real one."], "caution": "Some of these results are doubtful; see the notes after them.", "values": {"net_doping_per_cm3": [1e+18, 1e+19, 1e+20, 1e+21], "seebeck_coefficient_microvolt_per_K": {"300 K": [537, 338, 143, 19], "600 K": [597, 398, 201, 38], "900 K": [632, 433, 235, 57]}, "seebeck_coefficient_with_scattering_by_density_of_states_microvolt_per_K": {"300 K": [530, 332, 137, 8], "600 K": [587, 389, 191, 19], "900 K": [616, 419, 220, 30]}, "seebeck_coefficient_by_axis_microvolt_per_K": {"a": {"300 K": [625, 429, 241, 104], "600 K": [802, 609, 412, 224], "900 K": [332, 776, 578, 332]}, "b": {"300 K": [535, 336, 140, 13], "600 K": [592, 393, 195, 29], "900 K": [624, 425, 227, 46]}, "c": {"300 K": [538, 340, 144, 22], "600 K": [600, 401, 204, 43], "900 K": [636, 438, 240, 61]}}, "conductivity_over_relaxation_time_1e18_per_ohm_m_s": {"300 K": [0.037, 0.37, 3.6, 28], "600 K": [0.035, 0.35, 3.5, 27], "900 K": [0.033, 0.33, 3.3, 26]}, "conductivity_over_relaxation_time_by_axis_1e18_per_ohm_m_s": {"a": {"300 K": [6.3e-07, 6.5e-06, 8.4e-05, 0.013], "600 K": [1.9e-06, 1.9e-05, 0.00024, 0.021], "900 K": [9.1e-06, 6.8e-05, 0.0008, 0.043]}, "b": {"300 K": [0.042, 0.42, 4.1, 26], "600 K": [0.039, 0.39, 3.8, 26], "900 K": [0.036, 0.36, 3.5, 24]}, "c": {"300 K": [0.068, 0.68, 6.8, 58], "600 K": [0.066, 0.66, 6.6, 56], "900 K": [0.064, 0.64, 6.3, 54]}}, "undoped_seebeck_coefficient_microvolt_per_K": {"900 K": -326}, "undoped_seebeck_coefficient_with_scattering_by_density_of_states_microvolt_per_K": {"900 K": -749}, "undoped_seebeck_coefficient_by_axis_microvolt_per_K": {"a": {"900 K": -935}, "b": {"900 K": -279}, "c": {"900 K": -31}}, "undoped_conductivity_over_relaxation_time_1e18_per_ohm_m_s": {"900 K": 0.00065}, "undoped_conductivity_over_relaxation_time_by_axis_1e18_per_ohm_m_s": {"a": {"900 K": 0.00046}, "b": {"900 K": 0.00065}, "c": {"900 K": 0.00084}}, "undoped_carriers_of_each_sign_per_cm3": {"900 K": 5900000000000000.0}, "fermi_level_below_the_valence_band_top_eV": {"300 K": [-0.11, -0.05, 0.03, 0.32], "600 K": [-0.26, -0.14, 0.0, 0.31], "900 K": [-0.42, -0.24, -0.04, 0.3]}, "conductivity_mass_in_electron_masses": {"300 K": [0.77, 0.77, 0.78, 1.0], "600 K": [0.8, 0.8, 0.81, 1.0], "900 K": [0.84, 0.85, 0.86, 1.1]}, "seebeck_mass_in_electron_masses": {"300 K": [1.4, 1.4, 1.2, 0.64], "600 K": [1.1, 1.1, 1.0, 0.64], "900 K": [0.97, 0.97, 0.93, 0.64]}, "highest_power_factor_over_relaxation_time_1e10_W_per_m_K2_s": {"300 K": 7.6, "600 K": 14, "900 K": 20}, "doping_at_that_power_factor_per_cm3": {"300 K": 7e+19, "600 K": 1e+20, "900 K": 2e+20}, "seebeck_coefficient_at_that_power_factor_microvolt_per_K": {"300 K": 168, "600 K": 172, "900 K": 174}, "gap_of_these_bands_eV": 1.47}, "structure": {"cell": {"a": 15.862, "b": 6.066, "c": 5.837}, "sites": [["Sr", "8c", 0.107, 0.025, 0], ["In", "4a", 0, 0, 0.4866], ["In", "4b", 0.25, 0.5634, 0.028], ["O", "4b", 0.25, 0.6178, 0.3858], ["O", "8c", 0.0161, 0.7442, 0.2403], ["O", "8c", 0.1385, 0.0782, 0.4436]], "relaxed_in": "r²SCAN", "starting_structure": "a measured one from the Crystallography Open Database"}, "ground_state": {"method": "r²SCAN", "program": "dft", "energy_above_hull_meV_per_atom": 46, "magnetic_order": "none"}, "notes_on_the_results": {"notes": ["The bands have a gap of 1.47 eV, against a gap of 1.47 eV without spin–orbit coupling.", "Within 0.3 eV of their top, the valence bands have maxima at Γ (one valley).", "The undoped values hang on the gap, and the coefficient above all on the assumption that electrons and holes have the same relaxation time. At 900 K they hold only for a perfect crystal, since a real one's defects can outnumber so few carriers. At 900 K the coefficient can be tens of μV/K off, since the sums count no state over 18 kT from the Fermi level. At 300 and 600 K the gap is too wide for the sums to give them.", "The values without an axis are for grains of all orientations side by side. It can conduct under 5% as well along a as it does at best, so the coefficient there is of little use, and a few carriers of the other sign can set it."], "on_the_method": {"known_error": "In our only tests with gaps over 1 eV in r²SCAN, on three oxides and TiCoSb, whose gaps reach 2.2 eV, it fell short of all 14 measured coefficients, typically by a third."}}, "run_times": {"this_property": ["r²SCAN+SOC single point with band energies, 3 runs (18 atoms, 32 k-points): from 35 s (bands at 31 k-points) to 50 s (bands at 86 k-points) on 16 vCPUs (AMD EPYC), summing to 2.2 min.", "BoltzTraP2, band interpolation and Boltzmann transport (18 atoms, 14 bands, 157 irreducible k-points): 7 s on 4 vCPUs (AMD EPYC).", "BoltzTraP2, band interpolation and search for valleys (18 atoms, 14 bands, 157 irreducible k-points): 2 s on 4 vCPUs (Intel Xeon).", "Together these used 36 vCPU-minutes."]}}